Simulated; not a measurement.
{"formula": "TaPd", "space_group": "P4/nmm", "property": "vacancy", "of": {"defect": "Pd vacancy", "charge": 0}, "method": {"name": "r²SCAN supercell, relaxed in a fixed cell", "program": "dft", "known_error": "In 25 pure metals the vacancy's energy was 0.3 eV from the measured one on average and up to 1.1 eV off; no alloy or metallic compound was checked, and of magnetic compounds only two oxides, whose O vacancies were 0.3 and 0.9 eV too high."}, "notes": ["It is in a supercell of 48 atoms that repeats every 9.5 Å.", "In the compound the chemical potential of Pd is at most its element's, and wherever it is lower, the vacancy costs less by as much.", "The values leave out spin–orbit coupling."], "structure": {"origin_choice": 2, "cell": {"a": 3.287, "c": 6.068}, "sites": [["Ta", "2c", 0.25, 0.25, 0.1446], ["Pd", "2c", 0.25, 0.25, 0.6307]], "relaxed_in": "r²SCAN", "starting_structure": "a calculated one from the Materials Project"}, "values": {"formation_energy_with_its_atom_put_in_its_element_eV": 2.4, "the_same_with_no_atom_moved_eV": 2.59, "element_as": "fcc Pd (space group Fm-3m, ferromagnetic in r²SCAN, unlike the real metal; the moments lower it by about 10 meV per atom)", "change_of_net_moment_muB": 0.0}, "ground_state": {"method": "r²SCAN", "program": "dft", "energy_above_hull_meV_per_atom": 0, "magnetic_order": "none"}, "notes_on_the_results": {"notes": ["Relaxing moves the nearest atoms: 6 Ta by between 0.08 Å inwards and 0.06 Å outwards; 4 Pd by 0.10 Å inwards on average.", "A learned potential (PET-OMat) gave DFT its first guess, and found no other low minimum by pushing the atoms around this vacancy."]}, "run_times": {"this_property": ["The learned potential PET-OMat, relaxations of a supercell with a vacancy (47 atoms, 1 defect position): 20 s on 16 vCPUs (Intel Xeon).", "r²SCAN relaxation in a fixed cell, 2 runs (24 k-points, 3 steps): 3.2 min (47 atoms) and 5.1 min (48 atoms) on 16 vCPUs (AMD EPYC).", "r²SCAN single point, 5 runs: from 17 s (4 atoms, 2,160 k-points) to 5.6 min (47 atoms, 180 k-points) on 16 vCPUs, summing to 15 min.", "r²SCAN single point (4 atoms, 288 k-points): 3 s on 4 vCPUs (AMD EPYC).", "Together these used 6.2 vCPU-hours.", "Its runs, timed or not, include those on the perfect crystal, but not any shared ones behind its element's energy."]}}